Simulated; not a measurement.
{"formula": "HfZrNi2", "space_group": "Amm2", "property": "optical response and colour of a metal", "method": {"name": "r²SCAN", "program": "dft", "known_error": "In our tests on 21 metals, its reflectance near 633 nm missed the measured one by 4 percentage points in the median, but by 19 to 28 in copper, TiN and AuAl₂, and in an earlier test by 38 in VN."}, "notes": ["The spectrum is that of independent particles, without local fields or spin–orbit coupling. The free electrons' damping isn't calculated, but taken as 0.1 eV. The transitions between bands are smeared by 0.1 eV, and their lifetimes, which would smooth peaks and dips, are left out.", "A reflectance is a flat surface's at normal incidence, and the colour is that of its mirror reflection in daylight. They and ε are means over polarisations. The film is free-standing and has that mean ε, and the sunlight is AM1.5G. The sphere is far smaller than the wavelength, and a value for a range is a mean over photon energy.", "The lowest plasmon is taken as the first energy at which ε₁ rises through zero with an ε₂ under 2, or under 5 if that zero is sharp. The strongest peak of energy loss can lie far higher. Over 8 eV ε₁ often grazes zero, so the plasmon can be many eV wide, and another zero could have counted. Its energy hasn't been tested against measurement."], "values": {"unscreened_plasma_energy_of_free_electrons_eV": 3.72, "least_unscreened_plasma_energy_over_polarisations_eV": 3.36, "polarisation_of_plasmon_and_onset": "along b", "lowest_plasmon_eV": 15.67, "interband_onset_eV": null, "reflectance_percent": {"450 nm": 49, "550 nm": 53, "633 nm": 55, "650 nm": 55}, "permittivity_at_633_nm": {"ε1": -0.39, "ε2": 21}, "interband_ε2": {"0.5 eV": 66, "0.75 eV": 57, "1 eV": 45, "1.25 eV": 34, "1.5 eV": 26, "2 eV": 20, "3 eV": 16, "5 eV": 9.8}, "plasmonic_quality_−ε1/ε2_at_633_nm": 0.02, "colour_CIELAB": {"L*": 78, "a*": -1, "b*": 4, "C*": 4}, "sunlight_absorbed_by_an_opaque_piece_percent": 41, "daylight_through_a_10_nm_film_percent": 23, "width_of_hyperbolic_range_eV": 0.0, "absorption_of_a_small_sphere_in_water_um2_per_um3": {"400 to 700 nm": 14, "700 to 1350 nm": 5.0}, "mean_interband_ε2_from_800_to_2500_nm": 45}, "structure": {"cell": {"a": 4.043, "b": 3.24, "c": 9.928}, "sites": [["Hf", "2a", 0, 0, 0], ["Zr", "2b", 0.5, 0, 0.2776], ["Ni", "2a", 0, 0, 0.7213], ["Ni", "2b", 0.5, 0, 0.5544]], "relaxed_in": "r²SCAN", "starting_structure": "a calculated one from the Alexandria database"}, "ground_state": {"method": "r²SCAN", "program": "dft", "energy_above_hull_meV_per_atom": 1, "magnetic_order": "none"}, "notes_on_the_results": {"notes": ["The free electrons' plasma energy is 3.72 eV (3.4 along a, 4.2 along b and 3.5 along c). The plasmon is given for light polarised along b, where the crystal conducts best. That polarisation's ε₁ first rises through zero at 1.05 eV, but with an ε₂ of 45 that is too damped to count as a plasmon. The lowest zero that is sharp, or has little loss, is the plasmon at 15.67 eV.", "Up to 8 eV, the mean ε₂ of the transitions between bands has a local peak of 66 at 0.5 eV. For light polarised along b, the ε₂ of the transitions between bands is already over 1 at 0.3 eV, the lowest energy that is looked at, so no onset is given. A clear window, in which it stays under 1 just above the plasmon, is looked for only where the plasmon lies under 5 eV.", "At 633 nm, by axis, ε is 4.2 + 21i along a, −7.8 + 22i along b and 2.5 + 19i along c. Depending on the polarisation, it reflects 52% along a, 63% along b and 51% along c, a contrast of 12 points.", "The absorption of a small sphere of it in water has no strong, clear peak between 0.5 and 5 eV, but rises to 54 μm² per μm³ by 5 eV. The sphere's plasmon needs ε₁ near −3.5 and a small ε₂.", "From 1.52 eV to 3.09 eV, ε₁ is negative for one polarisation and positive for another, and that is the widest of several such stretches. But to count as hyperbolic it has to be larger in size than ε₂ in both, and no such range is 0.05 eV wide. Within that stretch it comes nearest at 1.80 eV, where ε is 5.2 + 20i along a, −8.8 + 26i along b and 1.6 + 18i along c."]}, "run_times": {"this_property": ["r²SCAN single point with independent-particle optics (4 atoms, 900 k-points, 450-point k-mesh for the optics, 79 bands, k·p interpolation between the k-points): 80 s on 4 vCPUs (AMD EPYC)."]}}